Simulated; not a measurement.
{"film": "silicon-rich hydrogenated amorphous silicon nitride (SiN:H) with 13% H", "gas": "H₂O", "bond": "Si–H", "reaction": "Si–H + H₂O → Si–OH + H₂", "method": "Plane-wave PAW DFT in VASP 6.6.1, at Γ, in fixed periodic cells with one molecule and no spin. The learned potential PET-MAD, with D3(BJ), proposed paths from each bond's roomiest sides, chose the bonds that DFT repeats, and chose the optimiser's steps. r²SCAN+rVV10 converged every minimum and saddle on its own forces at 400 eV, and relaxed down both sides of each saddle. Vibrations, and the energies that an outcome or a doubt quotes, are also at those settings. The other energies are single points at those structures, at 600 eV and with harder PAW datasets for most non-metals, in r²SCAN+rVV10, r²SCAN, rev-vdW-DF2 and PBE0-D3(BJ), of which the last three may prefer other structures. The top and the products were also tried as a triplet and with opposed spins, in r²SCAN+rVV10.", "cells": "The film is modelled by 5 periodic cells, with no surface, which were chosen from 12 for a low energy and a wide gap. Each was built from chosen groups, with no dangling bond, by Wooten, Winer and Weaire's bond switching on our own rough springs, at a chosen 2.6 g/cm³, so its chemistry is assumed, and a deposited film has more defects. The learned potential PET-MAD-S 1.6 then relaxed each, with or without a brief anneal, and kept whichever of 50 or more local disturbances lowered it, and r²SCAN+rVV10 relaxed it to zero stress. This record uses 3 of them, with their atoms relaxed again in VASP.", "atoms_in_a_cell": {"Si": 52, "N": 56, "H": 16}, "check_against_measurements": "These reactions missed our check against the literature, which is thin, and covers only H₂O and H₂ at Si–O, Ge–O, Si–Si and Si–N. With zero-point energies, r²SCAN+rVV10's lowest energies of reaction were 0.5 to 1.6 eV under four measured enthalpies, in silica, a sodium silicate and amorphous silicon, with one sign right. That mean error of 1.1 eV, or 530% of their size, misses both our first mark of 35% and the looser 0.3 eV that replaced it. Looking afterwards, we found each measured value between our lowest and typical ones, so these quickly made cells' most strained bonds are probably weaker than those that such measurements see. Only two of three measured orders were right, as H₂ came out harder to free from silicon than from its nitride. Two barriers met their mark of 25% on average, which says little: H₂'s release from silicon was 36% too high, and SiO₂'s typical barrier for H₂O matched a value that a model only extrapolates from the growth of cracks.", "known_errors": "In 14 such reactions of small molecules, all four functionals put the top too low against CCSD(T), by 0.16 to 0.23 eV on average (12 to 18%). So their agreement doesn't bound the error, and a rate may be 10³ to 10⁴ times too high at 25 °C, though tunnelling would raise the true one. Their energies of reaction were 0.03 to 0.05 eV off (4 to 8%). At 26 bonds in films, none of them a sulphide or selenide, our second DFT code agreed in r²SCAN+rVV10 to about 0.01 eV (1 to 2%). So did a 2×2×2 mesh, but for In₂O₃ and silicon's Si–Si, where it was 0.05 to 0.08 eV higher (3 to 13%). The search can miss the molecule's lowest pose near a bond, which leaves a barrier too low. The rest is by the learned potential. In a cell twice as wide, tops moved by 0.05 eV on average (3%) and products by 0.08 eV (13%), mostly down. The choice of random bonds leaves a typical value unsure by about 0.2 eV (11% of a top, and 27% of an energy of reaction), and a lowest value depends on these cells' few most strained bonds. In eight cases of silicon's compounds with no metal, a search with twice the effort moved no lowest or median top or energy of reaction by over 0.07 eV (7% of their mean size).", "definitions": "The molecule H–Y splits across one of the film's bonds M–X, to give M–Y and X–H. Here M is Si, X is H, and Y is the molecule's O. Energies over the free gas include the strain of making room in a cell of fixed volume, which a surface would spare, and which can outweigh the bonds' own energies in a dense film or for a large molecule. The molecule reacts alone, inside the film. A second molecule, a surface, a charge or a radical can lower the barrier greatly. Other reactions, as where H goes to an atom that isn't bonded to M, weren't searched, and may be easier or end lower. These products too may lie lower once they have moved further apart. The top is the path's highest saddle, and the barrier counts from the lowest minimum found before it, which is usually the intact molecule near the bond or bound to M. Its way through the film to that minimum isn't included, and may be the slower step. The potential also proposed other forms of the molecule and of the products near the path's two ends, and the ways between those and the path weren't followed. The energy of reaction is that of the products' lowest form found, with the molecule that leaves taken to the gas. Where the film relaxed lower once the gas was taken away, energies count from that. Rates are for one bond, by harmonic transition-state theory, with no tunnelling or back reaction. Only the molecule, M, X and X's own H vibrate, none more softly than 60 cm⁻¹. A prefactor goes with the barrier as given, and so holds the zero-point term. The rate at 1 bar is the rate once there times the chance that a molecule is there, in equilibrium with an ideal gas, and free energies have each gas at 1 bar. The film needn't last at these temperatures.", "search": "The cells have 36 such bonds. The potential searched 24 at random, and 12 more whose tops or products were their cell's lowest in a quicker look at the rest. At the random ones it found a saddle at 20, products that didn't last at 3 and the molecule splitting at another bond first at 1. Those counts aren't DFT's. At each bond with a barrier the potential then tried eight more poses of the intact molecule, and any in which the film had moved far or settled was passed over. DFT relaxed the lowest if it looked likely to add at least 0.08 eV and a tenth to the barrier, beyond any lasting change of the film at the path's start. ", "summary_eV": {"the lowest top over the free gas": {"r²SCAN+rVV10": 0.64, "r²SCAN": 0.87, "rev-vdW-DF2": 0.7, "PBE0-D3(BJ)": 0.73}, "the barrier at the bond with the lowest top": {"r²SCAN+rVV10": 1.24, "r²SCAN": 1.28, "rev-vdW-DF2": 1.27, "PBE0-D3(BJ)": 1.32}, "the lowest energy of reaction": {"r²SCAN+rVV10": -1.37, "r²SCAN": -1.26, "rev-vdW-DF2": -1.27, "PBE0-D3(BJ)": -1.21}, "a typical top over the free gas": {"r²SCAN+rVV10": 1.36, "r²SCAN": 1.58, "rev-vdW-DF2": 1.4, "PBE0-D3(BJ)": 1.41, "note": "It's over 3 bonds."}, "a typical barrier": {"r²SCAN+rVV10": 1.87, "r²SCAN": 1.86, "rev-vdW-DF2": 1.83, "PBE0-D3(BJ)": 1.88, "note": "It's over 3 bonds."}, "a typical energy of reaction": {"r²SCAN+rVV10": -1.09, "r²SCAN": -0.98, "rev-vdW-DF2": -0.97, "PBE0-D3(BJ)": -0.96, "note": "It's over 3 bonds."}}, "methods_agree_on": {"the sign of the lowest energy of reaction": true, "the sign of a typical energy of reaction": true, "the order of the bonds' tops": true, "the order of their energies of reaction": true}, "bonds": [{"cell": 1, "atoms_M_and_X": [1, 111], "chosen_for": "being typical", "outcome": "The path has one saddle. The barrier counts from another minimum of the molecule's, which lies 0.20 eV under the path's start. That minimum was found close by in another search, which may not be among these runs. The molecule rests on another atom than M, and the barrier includes its move from there, where it may split more easily.", "over_the_free_gas_and_the_bare_film_eV": {"before the top": {"r²SCAN+rVV10": -0.63, "r²SCAN": -0.4, "rev-vdW-DF2": -0.54, "PBE0-D3(BJ)": -0.58}, "top": {"r²SCAN+rVV10": 1.24, "r²SCAN": 1.47, "rev-vdW-DF2": 1.24, "PBE0-D3(BJ)": 1.31}, "products": {"r²SCAN+rVV10": -1.23, "r²SCAN": -1.13, "rev-vdW-DF2": -1.1, "PBE0-D3(BJ)": -1.11}}, "barrier_eV": {"r²SCAN+rVV10": 1.87, "r²SCAN": 1.87, "rev-vdW-DF2": 1.78, "PBE0-D3(BJ)": 1.88}, "r²SCAN+rVV10": {"zero-point_energies_to_add_eV": {"before the top": 0.13, "top": -0.04, "products": -0.16}, "top's_imaginary_wavenumber_with_the_rest_of_the_film_held_per_cm": 1267, "bare_film": {"M's_neighbours_Å": "H 1.48, N 1.70, N 1.73, N 1.75", "X's_neighbours_Å": "Si 1.48", "distances_Å": {"M–X": 1.48}, "Bader_charges": {"M": 3.01, "X": -0.68}, "gap_at_Γ_eV": {"r²SCAN+rVV10": 2.51, "PBE0-D3(BJ)": 3.99}}, "before the top": {"distances_Å": {"M–X": 1.47, "M–Y": 3.86, "Y–H": 0.99, "X–H": 3.33}, "Bader_charges": {"M": 3.02, "X": -0.68, "Y": -1.31, "H": 0.64}, "Y's_neighbours_Å": "H 0.97, H 0.99, Si 2.02", "other_bonds_changed": {"made": {"Si–O(Y)": 1}}, "gap_at_Γ_eV": {"r²SCAN+rVV10": 2.5, "PBE0-D3(BJ)": 3.97}}, "top": {"distances_Å": {"M–X": 1.75, "M–Y": 1.79, "Y–H": 1.16, "X–H": 1.07}, "Bader_charges": {"M": 3.09, "X": -0.53, "Y": -1.4, "H": 0.5}, "gap_at_Γ_eV": {"r²SCAN+rVV10": 2.5, "PBE0-D3(BJ)": 3.98}}, "products": {"distances_Å": {"M–Y": 1.64}, "Bader_charges": {"M": 3.15, "Y": -1.46}, "Y's_neighbours_Å": "H 0.97, Si 1.64", "gap_at_Γ_eV": {"r²SCAN+rVV10": 2.54, "PBE0-D3(BJ)": 4.02}}, "rates": {"25 °C": {"log10_prefactor_per_s": 15.5, "log10_rate_once_there_per_s": -16.2, "log10_rate_at_1_bar_per_s": -16.2, "its_range_over_the_methods": [-19.0, -15.2], "free_energy_of_reaction_eV": -1.26}, "400 °C": {"log10_prefactor_per_s": 14.1, "log10_rate_once_there_per_s": 0.1, "log10_rate_at_1_bar_per_s": -4.1, "its_range_over_the_methods": [-5.8, -4.1], "free_energy_of_reaction_eV": -1.16}, "900 °C": {"log10_prefactor_per_s": 13.7, "log10_rate_once_there_per_s": 5.6, "log10_rate_at_1_bar_per_s": -0.1, "its_range_over_the_methods": [-1.1, -0.1], "free_energy_of_reaction_eV": -1.08}}}}, {"cell": 1, "atoms_M_and_X": [28, 114], "chosen_for": "a low top and low products", "outcome": "The path has one saddle. The barrier counts from another minimum of the molecule's, which lies 0.20 eV under the path's start.", "over_the_free_gas_and_the_bare_film_eV": {"before the top": {"r²SCAN+rVV10": -0.52, "r²SCAN": -0.28, "rev-vdW-DF2": -0.42, "PBE0-D3(BJ)": -0.45}, "top": {"r²SCAN+rVV10": 0.88, "r²SCAN": 1.14, "rev-vdW-DF2": 0.92, "PBE0-D3(BJ)": 0.9}, "products": {"r²SCAN+rVV10": -1.37, "r²SCAN": -1.26, "rev-vdW-DF2": -1.27, "PBE0-D3(BJ)": -1.21}}, "barrier_eV": {"r²SCAN+rVV10": 1.4, "r²SCAN": 1.42, "rev-vdW-DF2": 1.34, "PBE0-D3(BJ)": 1.36}, "r²SCAN+rVV10": {"zero-point_energies_to_add_eV": {"before the top": 0.09, "top": -0.07, "products": -0.14}, "top's_imaginary_wavenumber_with_the_rest_of_the_film_held_per_cm": 1203, "bare_film": {"M's_neighbours_Å": "H 1.48, H 1.49, N 1.69, N 1.72", "X's_neighbours_Å": "Si 1.49", "distances_Å": {"M–X": 1.49}, "Bader_charges": {"M": 2.9, "X": -0.68}, "gap_at_Γ_eV": {"r²SCAN+rVV10": 2.51, "PBE0-D3(BJ)": 3.99}}, "before the top": {"distances_Å": {"M–X": 1.47, "M–Y": 3.18, "Y–H": 0.97, "X–H": 3.37}, "Bader_charges": {"M": 2.9, "X": -0.66, "Y": -1.28, "H": 0.6}, "Y's_neighbours_Å": "H 0.97, H 0.98", "gap_at_Γ_eV": {"r²SCAN+rVV10": 2.47, "PBE0-D3(BJ)": 3.96}}, "top": {"distances_Å": {"M–X": 1.91, "M–Y": 1.74, "Y–H": 1.1, "X–H": 1.18}, "Bader_charges": {"M": 2.99, "X": -0.56, "Y": -1.46, "H": 0.56}, "gap_at_Γ_eV": {"r²SCAN+rVV10": 2.54, "PBE0-D3(BJ)": 4.03}}, "products": {"distances_Å": {"M–Y": 1.64}, "Bader_charges": {"M": 3.05, "Y": -1.49}, "Y's_neighbours_Å": "H 0.98, Si 1.64", "gap_at_Γ_eV": {"r²SCAN+rVV10": 2.51, "PBE0-D3(BJ)": 3.99}}, "rates": {"25 °C": {"log10_prefactor_per_s": 14.9, "log10_rate_once_there_per_s": -8.8, "log10_rate_at_1_bar_per_s": -9.0, "its_range_over_the_methods": [-12.9, -9.0], "free_energy_of_reaction_eV": -1.37}, "400 °C": {"log10_prefactor_per_s": 13.3, "log10_rate_once_there_per_s": 2.8, "log10_rate_at_1_bar_per_s": -1.2, "its_range_over_the_methods": [-3.1, -1.2], "free_energy_of_reaction_eV": -1.23}, "900 °C": {"log10_prefactor_per_s": 12.7, "log10_rate_once_there_per_s": 6.7, "log10_rate_at_1_bar_per_s": 1.6, "its_range_over_the_methods": [0.4, 1.6], "free_energy_of_reaction_eV": -1.09}}}}, {"cell": 2, "atoms_M_and_X": [7, 115], "chosen_for": "being typical", "outcome": "The path has one saddle. The barrier counts from another minimum of the molecule's, which lies 0.31 eV under the path's start.", "over_the_free_gas_and_the_bare_film_eV": {"top": {"r²SCAN+rVV10": 1.3, "r²SCAN": 1.55, "rev-vdW-DF2": 1.35, "PBE0-D3(BJ)": 1.39}, "products": {"r²SCAN+rVV10": -1.02, "r²SCAN": -0.9, "rev-vdW-DF2": -0.89, "PBE0-D3(BJ)": -0.89}}, "r²SCAN+rVV10": {"zero-point_energies_to_add_eV": {"before the top": 0.09, "top": -0.03, "products": -0.13}, "top's_imaginary_wavenumber_with_the_rest_of_the_film_held_per_cm": 1134, "bare_film": {"M's_neighbours_Å": "H 1.48, N 1.75, N 1.77, Si 2.41", "X's_neighbours_Å": "Si 1.48", "distances_Å": {"M–X": 1.48}, "Bader_charges": {"M": 2.14, "X": -0.65}, "gap_at_Γ_eV": {"r²SCAN+rVV10": 2.65, "PBE0-D3(BJ)": 4.09}}, "before the top": {"distances_Å": {"M–X": 1.48, "M–Y": 3.39, "Y–H": 0.97, "X–H": 2.26}, "Bader_charges": {"M": 2.04, "X": -0.66, "Y": -1.28, "H": 0.61}, "Y's_neighbours_Å": "H 0.97, H 0.98", "gap_at_Γ_eV": {"r²SCAN+rVV10": 2.66, "PBE0-D3(BJ)": 4.1}}, "top": {"distances_Å": {"M–X": 1.75, "M–Y": 1.84, "Y–H": 1.25, "X–H": 0.97}, "Bader_charges": {"M": 2.36, "X": -0.5, "Y": -1.4, "H": 0.43}, "gap_at_Γ_eV": {"r²SCAN+rVV10": 2.65, "PBE0-D3(BJ)": 4.09}}, "products": {"distances_Å": {"M–Y": 1.64}, "Bader_charges": {"M": 2.27, "Y": -1.46}, "Y's_neighbours_Å": "H 0.98, Si 1.64", "gap_at_Γ_eV": {"r²SCAN+rVV10": 2.67, "PBE0-D3(BJ)": 4.11}}, "atoms_about_M_at_the_top_Å": "Si(M) 0.00 0.00 0.00; H(X) 1.34 -0.95 0.60; N -0.57 -1.22 -1.14; N 1.31 0.79 -0.97; H(H) 0.62 -1.23 1.20; O(Y) -0.51 -0.85 1.55; Si -1.25 1.81 0.97; H -1.36 -1.33 1.75; Si 2.75 -0.22 -1.24; N -2.69 1.04 1.56; H 1.20 -1.18 2.90; N 2.09 -1.52 -2.23; N 3.11 0.85 2.17; N 3.81 -0.90 0.03; H -0.81 -3.75 1.36; N -2.84 -2.27 2.18", "rates": {"25 °C": {"log10_prefactor_per_s": 14.2, "log10_rate_at_1_bar_per_s": -16.4, "its_range_over_the_methods": [-20.5, -16.4], "free_energy_of_reaction_eV": -1.0}, "400 °C": {"log10_prefactor_per_s": 12.9, "log10_rate_at_1_bar_per_s": -4.7, "its_range_over_the_methods": [-6.5, -4.7], "free_energy_of_reaction_eV": -0.86}, "900 °C": {"log10_prefactor_per_s": 12.5, "log10_rate_at_1_bar_per_s": -0.5, "its_range_over_the_methods": [-1.6, -0.5], "free_energy_of_reaction_eV": -0.72}}}}, {"cell": 3, "atoms_M_and_X": [20, 116], "chosen_for": "being typical", "outcome": "The path has one saddle. The barrier counts from another minimum of the molecule's, which lies 1.68 eV under the path's start.", "over_the_free_gas_and_the_bare_film_eV": {"before the top": {"r²SCAN+rVV10": -0.73, "r²SCAN": -0.52, "rev-vdW-DF2": -0.68, "PBE0-D3(BJ)": -0.7}, "top": {"r²SCAN+rVV10": 1.53, "r²SCAN": 1.73, "rev-vdW-DF2": 1.62, "PBE0-D3(BJ)": 1.53}, "products": {"r²SCAN+rVV10": -1.03, "r²SCAN": -0.91, "rev-vdW-DF2": -0.93, "PBE0-D3(BJ)": -0.88}}, "barrier_eV": {"r²SCAN+rVV10": 2.26, "r²SCAN": 2.25, "rev-vdW-DF2": 2.3, "PBE0-D3(BJ)": 2.23}, "r²SCAN+rVV10": {"zero-point_energies_to_add_eV": {"before the top": 0.08, "top": 0.0, "products": -0.12}, "top's_imaginary_wavenumber_with_the_rest_of_the_film_held_per_cm": 1299, "bare_film": {"M's_neighbours_Å": "H 1.49, N 1.73, Si 2.34, Si 2.36", "X's_neighbours_Å": "Si 1.49", "distances_Å": {"M–X": 1.49}, "Bader_charges": {"M": 1.41, "X": -0.66}, "gap_at_Γ_eV": {"r²SCAN+rVV10": 2.65, "PBE0-D3(BJ)": 4.08}}, "before the top": {"distances_Å": {"M–X": 1.49, "M–Y": 4.91, "Y–H": 0.98, "X–H": 3.99}, "Bader_charges": {"M": 1.48, "X": -0.66, "Y": -1.27, "H": 0.63}, "Y's_neighbours_Å": "H 0.97, H 0.98", "gap_at_Γ_eV": {"r²SCAN+rVV10": 2.66, "PBE0-D3(BJ)": 4.09}}, "top": {"distances_Å": {"M–X": 1.61, "M–Y": 1.85, "Y–H": 1.18, "X–H": 1.11}, "Bader_charges": {"M": 1.8, "X": -0.59, "Y": -1.38, "H": 0.5}, "gap_at_Γ_eV": {"r²SCAN+rVV10": 2.57, "PBE0-D3(BJ)": 4.0}}, "products": {"distances_Å": {"M–Y": 1.66}, "Bader_charges": {"M": 1.55, "Y": -1.48}, "Y's_neighbours_Å": "H 0.99, Si 1.66", "gap_at_Γ_eV": {"r²SCAN+rVV10": 2.62, "PBE0-D3(BJ)": 4.06}}, "atoms_about_M_at_the_top_Å": "Si(M) 0.00 0.00 0.00; H(X) 0.04 -0.20 1.60; N 0.37 0.31 -1.71; H(H) 1.01 0.31 1.48; O(Y) 1.68 0.54 0.53; Si -0.99 -2.08 -0.34; H 1.77 1.50 0.25; Si -1.95 1.33 -0.02; H 2.74 -0.76 -0.38; Si 0.20 -1.03 -2.79; Si 1.08 1.73 -2.20; H -0.74 -0.47 3.21; H 1.35 2.27 2.04; N 1.54 2.88 -0.91; N 0.94 1.84 2.86; N 3.33 -1.57 -0.56; N 1.52 -1.86 3.11; Si 0.18 -1.27 4.04", "rates": {"25 °C": {"log10_prefactor_per_s": 13.3, "log10_rate_once_there_per_s": -24.8, "log10_rate_at_1_bar_per_s": -24.8, "its_range_over_the_methods": [-25.6, -24.3], "free_energy_of_reaction_eV": -1.0}, "400 °C": {"log10_prefactor_per_s": 12.3, "log10_rate_once_there_per_s": -4.6, "log10_rate_at_1_bar_per_s": -6.7, "its_range_over_the_methods": [-8.2, -6.7], "free_energy_of_reaction_eV": -0.85}, "900 °C": {"log10_prefactor_per_s": 11.9, "log10_rate_once_there_per_s": 2.2, "log10_rate_at_1_bar_per_s": -1.8, "its_range_over_the_methods": [-2.7, -1.8], "free_energy_of_reaction_eV": -0.68}}}}, {"cell": 3, "atoms_M_and_X": [47, 109], "chosen_for": "a low top", "outcome": "The path has one saddle. The barrier counts from another minimum of the molecule's, which lies 0.54 eV under the path's start.", "over_the_free_gas_and_the_bare_film_eV": {"before the top": {"r²SCAN+rVV10": -0.6, "r²SCAN": -0.4, "rev-vdW-DF2": -0.57, "PBE0-D3(BJ)": -0.59}, "top": {"r²SCAN+rVV10": 0.64, "r²SCAN": 0.87, "rev-vdW-DF2": 0.7, "PBE0-D3(BJ)": 0.73}, "products": {"r²SCAN+rVV10": -1.22, "r²SCAN": -1.11, "rev-vdW-DF2": -1.14, "PBE0-D3(BJ)": -1.06}}, "barrier_eV": {"r²SCAN+rVV10": 1.24, "r²SCAN": 1.28, "rev-vdW-DF2": 1.27, "PBE0-D3(BJ)": 1.32}, "r²SCAN+rVV10": {"zero-point_energies_to_add_eV": {"before the top": 0.06, "top": -0.01, "products": -0.14}, "top's_imaginary_wavenumber_with_the_rest_of_the_film_held_per_cm": 1123, "bare_film": {"M's_neighbours_Å": "H 1.49, N 1.76, N 1.81, Si 2.30", "X's_neighbours_Å": "Si 1.49", "distances_Å": {"M–X": 1.49}, "Bader_charges": {"M": 2.19, "X": -0.65}, "gap_at_Γ_eV": {"r²SCAN+rVV10": 2.65, "PBE0-D3(BJ)": 4.08}}, "before the top": {"distances_Å": {"M–X": 1.5, "M–Y": 3.82, "Y–H": 0.97, "X–H": 1.87}, "Bader_charges": {"M": 2.2, "X": -0.66, "Y": -1.25, "H": 0.61}, "Y's_neighbours_Å": "H 0.97, H 0.97", "gap_at_Γ_eV": {"r²SCAN+rVV10": 2.67, "PBE0-D3(BJ)": 4.09}}, "top": {"distances_Å": {"M–X": 1.71, "M–Y": 1.86, "Y–H": 1.16, "X–H": 1.11}, "Bader_charges": {"M": 2.52, "X": -0.57, "Y": -1.33, "H": 0.49}, "gap_at_Γ_eV": {"r²SCAN+rVV10": 2.7, "PBE0-D3(BJ)": 4.12}}, "products": {"distances_Å": {"M–Y": 1.66}, "Bader_charges": {"M": 2.43, "Y": -1.42}, "Y's_neighbours_Å": "H 0.97, Si 1.66", "gap_at_Γ_eV": {"r²SCAN+rVV10": 2.66, "PBE0-D3(BJ)": 4.08}}, "atoms_about_M_at_the_top_Å": "Si(M) 0.00 0.00 0.00; H(X) -1.04 -0.44 1.29; N 1.17 0.48 1.25; N -1.50 0.54 -0.85; H(H) -0.66 -1.44 0.97; O(Y) -0.09 -1.85 0.05; Si 1.21 -0.15 -2.03; H 0.76 -2.32 0.19; Si -1.77 -0.37 -2.29; N -0.16 -0.92 -2.83; Si 0.62 0.98 2.85; Si -3.03 0.96 -0.10; H -0.60 0.21 3.17; N -2.82 1.94 1.30; H -2.48 -2.69 2.57; H 1.25 -4.49 0.42", "rates": {"25 °C": {"log10_prefactor_per_s": 13.2, "log10_rate_once_there_per_s": -7.7, "log10_rate_at_1_bar_per_s": -7.7, "its_range_over_the_methods": [-9.2, -7.7], "free_energy_of_reaction_eV": -1.23}, "400 °C": {"log10_prefactor_per_s": 12.2, "log10_rate_once_there_per_s": 3.0, "log10_rate_at_1_bar_per_s": 0.5, "its_range_over_the_methods": [-1.3, 0.5], "free_energy_of_reaction_eV": -1.12}, "900 °C": {"log10_prefactor_per_s": 11.9, "log10_rate_once_there_per_s": 6.6, "log10_rate_at_1_bar_per_s": 2.6, "its_range_over_the_methods": [1.6, 2.6], "free_energy_of_reaction_eV": -1.02}}}}], "run_times": ["r²SCAN+rVV10 relaxation of the film alone, in VASP, 3 runs (124 atoms): 217 to 286 s each on 16 vCPUs (AMD EPYC, Intel Xeon).", "a search for the reaction's paths with the learned potential PET-MAD and D3(BJ), 3 runs (127 atoms): 4,230 to 6,947 s each on 8 vCPUs (AMD EPYC).", "r²SCAN+rVV10 search for the saddle and its two sides, in VASP, with the learned potential PET-MAD choosing the steps, 5 runs (127 atoms): 1,228 to 3,659 s each on 16 vCPUs (AMD EPYC, Intel Xeon).", "r²SCAN+rVV10 relaxation of the products, in VASP, with the learned potential PET-MAD choosing the steps, 10 runs (125 atoms): 124 to 481 s each on 16 vCPUs (AMD EPYC, Intel Xeon).", "r²SCAN+rVV10 relaxation of the film once the gas is taken out, in VASP, with the learned potential PET-MAD choosing the steps, 5 runs (124 atoms): 248 to 501 s each on 16 vCPUs (AMD EPYC, Intel Xeon).", "a search for the molecule's other poses with the learned potential PET-MAD and D3(BJ), 5 runs (127 atoms): 110 to 141 s each on 4 vCPUs (AMD EPYC).", "r²SCAN+rVV10 relaxation of the intact molecule, in VASP, with the learned potential PET-MAD choosing the steps (127 atoms): 611 s on 16 vCPUs (AMD EPYC).", "single points in r²SCAN+rVV10, then rev-vdW-DF2, then r²SCAN, then PBE0-D3(BJ), in VASP, 20 runs (2 to 127 atoms): 158 to 2,268 s each on 16 vCPUs (AMD EPYC, Intel Xeon).", "r²SCAN+rVV10 vibrations of the reacting atoms, by finite differences, in VASP, 20 runs (124 to 127 atoms): 460 to 1,800 s each on 16 vCPUs (AMD EPYC, Intel Xeon).", "r²SCAN+rVV10 single points with no spin, opposed spins and as a triplet, in VASP, 10 runs (125 to 127 atoms): 422 to 933 s each on 16 vCPUs (AMD EPYC, Intel Xeon).", "r²SCAN+rVV10 relaxation and vibrations of the free gas, in VASP, 2 runs (2 to 3 atoms): 198 to 507 s each on 16 vCPUs (AMD EPYC, Intel Xeon)."]}